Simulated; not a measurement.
{"step": "BCl* → B* + Cl*", "face": "Mo(321)", "about": "Part of a network of reactions for the thermal atomic layer deposition of Mo on itself. The slab was cut from the crystal at rev-vdW-DF2's lattice (a = 3.149 Å), and is 8.2 Å thick, with its lowest 45% of atoms held. It has narrow (110) terraces, between close-packed steps. In rev-vdW-DF2's tests of this slab with Cl, CO and an adatom, a finer k-mesh than the energies' moved an energy of adsorption by up to 0.02 eV (0.9%), a wider cell (where the site was the same) by 0.010 eV (0.5%), and more held layers by 0.007 eV (0.4%), where the percentages are of those energies' mean size.", "method": "Plane-wave PAW DFT in our DFT code. rev-vdW-DF2 made the structures and vibrations, from starts that learned potentials proposed, and r²SCAN+rVV10, optB88-vdW and RPBE are single points on those structures. optB88-vdW is close kin to rev-vdW-DF2, so their agreement shows little, and RPBE has no dispersion, so it binds large fragments too weakly. A star marks what is adsorbed. Each fragment is alone in its cell on a clean face, where a film that grows is crowded and rough. Energies are electronic, with no zero-point energy unless they say so. The slab is Mo66, with its lowest 30 atoms held, in a cell of 1.11 nm² by 22.5 Å, with a dipole correction. Its k-mesh is 2×2 shifted for structures and 3×3 for energies, which are extrapolated from a Gaussian smearing of 0.2 eV. Each energy had a search for lower electronic states. rev-vdW-DF2's also tested for a magnet, and the other methods have spin only where it found one. Wavenumbers are with the slab held still, so by the reduced mass the stretch of a bond to one of its atoms is too low, by up to about half where that atom is much the lighter. Reactants and products are each at their lowest found, and apart, from runs that aren't among those timed here. Atoms count as bonded within 1.22 times the sum of their covalent radii plus 0.1 Å, and hollows of different stacking aren't told apart.", "search": "The learned potential PET-MAD began 18 scans and 40 guesses with the bonds half made, and refined the lowest, which it also tried at 24 other places. Another learned potential climbed from 32 copies of the lowest tops. DFT tried 1 of the lowest paths, and a lower one may exist. Moves between sites and conformers are taken to be faster than the step. One calculator jumped between all these structures, which is the likely cause of any warning on its trajectory's energy.", "known_errors": ["Against 15 barriers of small molecules on Ru, Rh, Ir and NiAl, derived from measurements (three are those of functionals that match molecular beams, one of them RPBE), the mean absolute error was 0.41 eV (46% of the mean size) in rev-vdW-DF2, 0.50 (55%) in r²SCAN+rVV10, 0.35 (39%) in optB88-vdW and 0.16 (18%) in RPBE. On average rev-vdW-DF2 put the 7 from the gas 0.56 eV (77%) too low, the 5 splittings on the surface 0.29 eV (31%) too low and the 3 recombinations 0.28 eV (22%) too high. In rev-vdW-DF2, 29 differences between them of over 0.2 eV (0.87 on average) were 58% off, and 86% had the right sign. So rev-vdW-DF2 missed our pass mark (0.2 eV and 25%, with differences under 50% off and 85% right in sign). RPBE met it. Trends between faces are barely tested. No measured case had a halogen, a precursor or a large ligand, or was on Mo or a silicide.", "A random 162 steps were searched again on PET-MAD alone, about three times as hard and from another seed. In rev-vdW-DF2 its top was over 0.1 eV lower (about 14% of a typical barrier) in 24, and that much higher in 11. Only 10 of the lower ones were converged saddles that lead to the products, and those were at most 0.5 eV lower.", "As a test of the program alone, VASP made r²SCAN+rVV10 single points on the same structures for 1099 steps of smaller fragments without spin. Its barriers differed from our DFT code's by a mean 0.004 eV (0.6% of their mean size), and by at most 0.03."], "outcome": "The top is a saddle that was converged on DFT's forces, with a negative curvature along its mode. DFT relaxations from its two sides gave the structures before and after it. Those could stop at 0.05 eV/Å, so either may be a shelf and no true minimum.", "top_above_the_reactants_eV": {"rev-vdW-DF2": 0.02, "r²SCAN+rVV10": 0.0, "optB88-vdW": 0.02, "RPBE": 0.03, "range": "0.03 eV, of values near zero (0.02 eV without RPBE)"}, "reaction_energy_eV": {"rev-vdW-DF2": -0.77, "r²SCAN+rVV10": -0.88, "optB88-vdW": -0.8, "RPBE": -0.81, "range": "0.11 eV, 13% of their mean size (0.11 eV without RPBE)", "signs": "agree"}, "rates": {"about": "By transition-state theory, at kT/h over the highest in free energy of the top and the two sides, with no tunnelling, diffusion or count of equivalent paths. Where two fragments meet, a constant is per site, and is to be multiplied by both coverages. The adsorbate's atoms vibrate harmonically on a rigid slab, with imaginary modes and those under 50 cm⁻¹ raised to that, which understates the entropy of what is loosely bound.", "°C": [200, 300, 400], "forward": {"rev-vdW-DF2_zero_point_change_to_the_top_eV": -0.01, "rev-vdW-DF2_prefactor_over_the_top_at_300_°C_per_s": "2.0e+12", "log10_rate_constant_per_s": {"rev-vdW-DF2": [12.2, 12.3, 12.3], "r²SCAN+rVV10": [12.4, 12.4, 12.4], "optB88-vdW": [12.2, 12.3, 12.3], "RPBE": [12.1, 12.1, 12.2], "range": [0.3, 0.3, 0.2], "range_without_RPBE": [0.2, 0.1, 0.1]}}, "backward": {"rev-vdW-DF2_zero_point_change_to_the_top_eV": -0.01, "rev-vdW-DF2_prefactor_over_the_top_at_300_°C_per_s": "3.1e+12", "log10_rate_constant_per_s": {"rev-vdW-DF2": [4.3, 5.7, 6.7], "r²SCAN+rVV10": [3.3, 4.9, 6.0], "optB88-vdW": [3.9, 5.4, 6.5], "RPBE": [3.6, 5.2, 6.3], "range": [1.0, 0.8, 0.7], "range_without_RPBE": [1.0, 0.8, 0.7]}}}, "in_rev-vdW-DF2": {"apart": {"BCl*": "B to 4 Mo; Cl to 1 Mo", "B*": "B to 4 Mo", "Cl*": "Cl to 2 Mo"}, "along_the_path": {"before": {"eV_against_the_top_on_the_structures_mesh": -0.02, "parting_B1–Cl2_Å": 1.95, "bonded": "B to 4 Mo; Cl to 2 Mo"}, "top": {"eV_against_the_top_on_the_structures_mesh": 0.0, "parting_B1–Cl2_Å": 2.16, "bonded": "B to 4 Mo; Cl to 2 Mo"}, "after": {"eV_against_the_top_on_the_structures_mesh": -0.51, "parting_B1–Cl2_Å": 3.33, "bonded": "B to 4 Mo; Cl to 2 Mo"}}, "at_the_top": {"bonds_to_the_slab_Å": {"B1–Mo(s)": [2.15, 2.23, 2.4, 2.51], "Cl2–Mo(s)": [2.52, 2.68]}, "own_bonds_Å": {"B1–Cl2": 2.16}, "bader_charge_e": -1.0, "bader_charges_e": {"B1": -0.43, "Cl2": -0.57}, "work_function_eV": {"clean": 4.45, "with_it": 4.52}, "d_band_centre_of_the_bonded_atoms_when_clean_eV": -0.19, "largest_move_of_a_slab_atom_Å": 0.16, "wavenumbers_cm-1": "104i 114 227 264 376 479", "structure_Å": "B1 0.00 0.00 0.20; Cl2 -1.16 -0.59 1.92; Mo(s) -1.15 0.36 -1.59; Mo(s) 0.94 -1.54 -1.39; Mo(s) 1.85 0.87 -0.68; Mo(s) -1.03 -2.28 0.05; Mo(s) -3.09 -0.39 0.07"}}, "run_times": ["a search for a fragment's poses with the learned potential PET-MAD (68 atoms): 118 s on 16 vCPUs (Intel Xeon).", "a search for a step's saddles with the learned potential PET-MAD (68 atoms): 286 s on 16 vCPUs (AMD EPYC).", "rev-vdW-DF2 search for a saddle and its ends in our DFT code, with the learned potential PET-MAD choosing the steps (68 atoms): 260 s on 16 vCPUs (AMD EPYC).", "rev-vdW-DF2 relaxation of a slab in our DFT code (66 atoms): 29 s on 16 vCPUs (AMD EPYC).", "rev-vdW-DF2 single point on a slab in our DFT code, with a search for lower electronic states, 3 runs (66 to 68 atoms): 15 to 1,215 s each on 16 vCPUs (AMD EPYC, Intel Xeon).", "r²SCAN+rVV10 single point on a slab in our DFT code, with a search for lower electronic states, 2 runs (66 to 68 atoms): 109 to 462 s each on 16 vCPUs (AMD EPYC, Intel Xeon).", "optB88-vdW single point on a slab in our DFT code, with a search for lower electronic states, 2 runs (66 to 68 atoms): 31 to 49 s each on 16 vCPUs (AMD EPYC).", "RPBE single point on a slab in our DFT code, with a search for lower electronic states, 2 runs (66 to 68 atoms): 29 to 90 s each on 16 vCPUs (AMD EPYC).", "searches for saddles and their ends with a learned potential, and not DFT (68 atoms): 33 s on one shared H100.", "rev-vdW-DF2 force constants of an adsorbate by finite differences in our DFT code (68 atoms): 304 s on 16 vCPUs (Intel Xeon)."]}